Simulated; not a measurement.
{"formula": "VW3Mo6", "space_group": "P2_1/m", "property": "plasma frequency and Fermi velocity", "method": {"name": "r²SCAN", "program": "The DFT code and BoltzTraP2 26.3.1", "known_error": "In our tests on 28 metals, its plasma frequencies missed the measured ones by 13% in the median and were mostly too high, most of all in the magnets Fe and FeSn, at 1.7 and 2.6 times the measured."}, "notes": ["BoltzTraP2 interpolated the bands from 10626 irreducible k-points. The sums over the Fermi surface are at 300 K, without spin–orbit coupling. The plasma frequency is Drude's, unscreened. All electrons are taken to have one mean free path λ, which isn't calculated. Correlations that make electrons heavier are left out."], "values": {"plasma_frequency_eV": 6.99, "rms_fermi_velocity_1e5_m_per_s": 7.93, "resistivity_times_mean_free_path_1e-16_ohm_m2": 8.31, "lowest_plasma_frequency_eV": 6.95, "highest_plasma_frequency_eV": 7.04, "resistivity_times_mean_free_path_along_best_axis_1e-16_ohm_m2": 7.79, "resistivity_times_mean_free_path_along_worst_axis_1e-16_ohm_m2": 8.6}, "structure": {"cell": {"a": 7.687, "b": 4.444, "c": 9.418, "beta": 105.83}, "sites": [["V", "2e", 0.0491, 0.25, 0.4017], ["W", "2e", 0.25, 0.25, 0.9988], ["W", "2e", 0.4478, 0.25, 0.5983], ["W", "2e", 0.6523, 0.25, 0.2025], ["Mo", "2e", 0.1468, 0.25, 0.697], ["Mo", "2e", 0.3483, 0.25, 0.3003], ["Mo", "2e", 0.5503, 0.25, 0.8997], ["Mo", "2e", 0.7535, 0.25, 0.501], ["Mo", "2e", 0.8507, 0.25, 0.7986], ["Mo", "2e", 0.9511, 0.25, 0.1018]], "relaxed_in": "r²SCAN", "starting_structure": "a calculated one from the Alexandria database"}, "ground_state": {"method": "r²SCAN", "program": "dft", "energy_above_hull_meV_per_atom": 5, "magnetic_order": "none"}, "notes_on_the_results": {"notes": ["The plasma frequency is 7.04 eV at 8° from [101], 6.98 along b and 6.95 at 20° from [10−1], with a root mean square of 6.99. On their own k-mesh, these sums have 0.46 states per eV and atom at the Fermi level.", "The resistivity times λ is 7.79 × 10⁻¹⁶ Ω m² at 6° from the normal to the ab plane, 8.57 at 6° from a and 8.60 along b, with a harmonic mean of 8.31."]}, "run_times": {"this_property": ["r²SCAN single point with band energies, 31 runs (20 atoms, 144 k-points): from 20 s (bands at 74 k-points) to 1.8 min (bands at 672 k-points) on 16 vCPUs, summing to 31 min.", "BoltzTraP2, band interpolation and Boltzmann transport, 4 runs (20 atoms, 10 bands): from 5 s (74 irreducible k-points) to 13 s (1,344 irreducible k-points) on 4 vCPUs (AMD EPYC), summing to 31 s.", "BoltzTraP2, band interpolation and Boltzmann transport, 2 runs (20 atoms, 10 bands): 42 s (3,810 irreducible k-points) and 4.7 min (10,626 irreducible k-points) on 32 vCPUs (AMD EPYC).", "Together these used 11 vCPU-hours."]}}